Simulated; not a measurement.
{"formula": "C18H16O2", "space_group": "P2_1/c", "property": "spin–orbit splittings at the band edges", "method": {"name": "r²SCAN with spin–orbit coupling", "program": "dft", "known_error": "In our tests on 11 semiconductors with no atom heavier than tellurium, r²SCAN's split-off energies were typically 5% under the measured ones (in Carrier and Wei, arXiv:cond-mat/0403409), while its gaps are usually too narrow, and its spin splittings have had only one test against measurement (Sakano et al., arXiv:1205.3005)."}, "notes": ["The bands, and so the gap, were made self-consistent with spin–orbit coupling, with no atom moved.", "The crystal has an inversion, which with time reversal keeps every level twofold, so no band's spins are split.", "Coordinates of k are in the reciprocal axes of the conventional cell.", "The remaining notes are on the crystal's structure and ground state.", "In a crystal of molecules, the gap in r²SCAN+rVV10 was typically 35 to 45% narrower than by G₀W₀ in our tests."], "structure": {"cell": {"a": 6.023, "b": 12.646, "c": 8.518, "beta": 105.67}, "sites": [["C", "4e", 0.0551, 0.0201, 0.2588], ["C", "4e", 0.112, 0.6563, 0.5071], ["C", "4e", 0.1202, 0.1582, 0.0799], ["C", "4e", 0.15, 0.5685, 0.8769], ["C", "4e", 0.1803, 0.5264, 0.3175], ["C", "4e", 0.1973, 0.7148, 0.6667], ["C", "4e", 0.2026, 0.0914, 0.2125], ["C", "4e", 0.2632, 0.5943, 0.448], ["C", "4e", 0.3044, 0.6399, 0.8074], ["H", "4e", 0.0073, 0.6144, 0.8988], ["H", "4e", 0.054, 0.7575, 0.6931], ["H", "4e", 0.2388, 0.21, 0.0409], ["H", "4e", 0.257, 0.5373, 0.9922], ["H", "4e", 0.2969, 0.0263, 0.7782], ["H", "4e", 0.3323, 0.7287, 0.1613], ["H", "4e", 0.3854, 0.0905, 0.2752], ["H", "4e", 0.4461, 0.5954, 0.5098], ["O", "4e", 0.487, 0.1351, 0.6383]], "relaxed_in": "r²SCAN+rVV10", "starting_structure": "a measured one from the Crystallography Open Database"}, "values": {"r²SCAN_gap_without_the_coupling_eV": 2.7, "r²SCAN_gap_with_the_coupling_eV": 2.71, "valence_top_at": "near k = (0.47, 0, 0.03)", "conduction_bottom_at": "near k = (0.33, 0, −0.08)", "valence_spin_splitting_meV": 0, "valence_spin_splitting_coefficient_α_eV_Å": 0, "conduction_spin_splitting_meV": 0, "conduction_spin_splitting_coefficient_α_eV_Å": 0}, "ground_state": {"method": "r²SCAN+rVV10", "program": "dft", "energy_above_hull_meV_per_atom": 176, "magnetic_order": "none"}, "notes_on_the_results": {"notes": ["Without the coupling, neither edge is a threefold level that lies clear of the other bands, so no split-off energy is given."]}, "run_times": {"this_property": ["r²SCAN single point, 2 runs (72 atoms): 7 s (20 k-points) and 21 s (72 k-points) on 16 vCPUs.", "r²SCAN single point with band energies, 3 runs (72 atoms, 20 k-points): from 10 s (bands at 10 k-points) to 18 s (bands at 22 k-points) on 16 vCPUs, summing to 43 s.", "r²SCAN+SOC single point with band energies (72 atoms, 20 k-points, with a search for the band edges over many further k-points): 26 s on 16 vCPUs (Intel Xeon).", "Together these used 26 vCPU-minutes."]}}